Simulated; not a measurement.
{"formula": "FePdPtAg", "space_group": "P4mm", "property": "plasma frequency and Fermi velocity", "method": {"name": "r²SCAN", "program": "The DFT code and BoltzTraP2 26.3.1", "known_error": "In our tests on 28 metals, its plasma frequencies missed the measured ones by 13% in the median and were mostly too high, most of all in the magnets Fe and FeSn, at 1.7 and 2.6 times the measured."}, "notes": ["BoltzTraP2 interpolated the bands from 315 irreducible k-points. The sums over the Fermi surface are at 300 K, without spin–orbit coupling. The plasma frequency is Drude's, unscreened. All electrons are taken to have one mean free path λ, which isn't calculated. Correlations that make electrons heavier are left out.", "These are the figures of the magnetic order that is given, and can change much with that order.", "The remaining notes are on the crystal's structure and ground state.", "r²SCAN puts the magnetic metals Cr, Fe and Co too low in energy beside many of their compounds, so one that has been made can seem unstable, most of all where that element is among its competing phases.", "r²SCAN can give a metal moments that are too large, or that the real one lacks, and can choose the wrong order."], "structure": {"cell": {"a": 2.878, "c": 7.298}, "sites": [["Fe", "1a", 0, 0, 0], ["Pd", "1b", 0.5, 0.5, 0.2241], ["Pt", "1b", 0.5, 0.5, 0.7802], ["Ag", "1a", 0, 0, 0.4987]], "relaxed_in": "r²SCAN", "starting_structure": "a calculated one from the Alexandria database"}, "values": {"plasma_frequency_eV": 6.08, "rms_fermi_velocity_1e5_m_per_s": 6.69, "resistivity_times_mean_free_path_1e-16_ohm_m2": 11.1, "lowest_plasma_frequency_eV": 5.95, "highest_plasma_frequency_eV": 6.35, "resistivity_times_mean_free_path_along_best_axis_1e-16_ohm_m2": 10.4, "resistivity_times_mean_free_path_along_worst_axis_1e-16_ohm_m2": 11.6, "spin_polarisation_of_current_percent": 49}, "ground_state": {"method": "r²SCAN", "program": "dft", "energy_above_hull_meV_per_atom": 33, "magnetic_order": "ferromagnetic"}, "notes_on_the_results": {"notes": ["The plasma frequency is 5.95 eV in the ab plane and 6.35 along c, with a root mean square of 6.08.", "The resistivity times λ is 11.6 × 10⁻¹⁶ Ω m² in the ab plane and 10.4 along c, with a harmonic mean of 11.1.", "The mean plasma frequency is 5.25 eV for the majority spin and 3.08 eV for the minority spin, which add in squares. In these sums the two spins have 0.11 and 0.37 states per eV and atom, with root-mean-square velocities of 11.9 and 3.87 × 10⁵ m/s. With one relaxation time, the current's spin polarisation is 49%, in favour of the majority spin."]}, "run_times": {"this_property": ["r²SCAN single point with band energies, 3 runs (4 atoms, 4,096 k-points, spin-polarised): from 18 s (bands at 126 k-points) to 23 s (bands at 320 k-points) on 16 vCPUs (AMD EPYC), summing to 64 s.", "BoltzTraP2, band interpolation and Boltzmann transport, 2 runs (4 atoms, 11 bands): 16 s (315 irreducible k-points) and 20 s (126 irreducible k-points) on 4 vCPUs (AMD EPYC).", "Together these used 19 vCPU-minutes."]}}